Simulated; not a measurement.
{"formula": "SrCrNpO6", "space_group": "P-31c", "property": "band gap", "method": {"name": "HSE06, without phonons or spin–orbit coupling", "program": "dft", "known_error": "We have no test on such magnets, and in our tests on four magnetic dioxides of actinides HSE06 missed the measured gap by 0.3 eV on average."}, "notes": ["The least direct gap is taken within one spin.", "HSE06's band edges were sought on its k-mesh, at points where the ground state's bands lie at or near their edges, and where its own levels pointed to a narrower gap. So a place that symmetry doesn't fix is usually taken from those bands, and is only rough.", "HSE06 can hold up moments and open a false gap in a compound that is really a metal, as many with one d electron or a mixed valence are.", "HSE06 with spin–orbit coupling isn't set up here for magnets.", "Spin–orbit coupling, which is left out, splits a partly filled f shell, and may change this gap markedly.", "Coordinates of k are in the reciprocal axes of the conventional cell.", "The remaining notes are on the crystal's structure and ground state.", "A partly filled 5f shell has several states in r²SCAN, and a calculation can end in one that is up to 0.1 eV per atom above the lowest, with another gap and another ranking of the magnetic orders.", "The ground state's moments on neptunium are the spins alone, without the orbital moments that spin–orbit coupling brings. The real moments on neptunium, and their order, may be quite different, or they may vanish.", "r²SCAN puts the filled 5f levels of neptunium too high and the empty ones too low, so the real gap may be much wider than r²SCAN's, as it was by 1.5 to 2 eV in our tests of three dioxides.", "r²SCAN can choose the wrong magnetic order, or give one to a crystal that really has none."], "caution": "The crystal's structure or ground state is in some doubt; see the notes after the results.", "values": {"band_gap_eV": 2.34, "gap_type": "indirect", "valence_top_at": "Γ", "conduction_bottom_at": "M", "least_direct_gap_eV": 2.62, "least_direct_gap_at": "near k = (0.33, 0, 0)", "band_gap_with_spin_orbit_eV": null}, "structure": {"cell": {"a": 5.313, "c": 10.663}, "sites": [["Sr", "2b", 0, 0, 0], ["Cr", "2c", "1/3", "2/3", 0.25], ["Np", "2d", "2/3", "1/3", 0.25], ["O", "12i", 0.0199, 0.3812, 0.1491]], "relaxed_in": "r²SCAN", "starting_structure": "a calculated one from the Alexandria database"}, "ground_state": {"method": "r²SCAN", "program": "dft", "energy_above_hull_meV_per_atom": 91, "band_gap_eV": 0.55, "band_gap_with_spin_orbit_eV": 0.55, "magnetic_order": "ferromagnetic", "kind_of_order_is_decided_in_this_method": false}, "notes_on_the_results": {"notes": ["Both edges belong to the majority spin.", "The remaining notes are on the crystal's structure and ground state.", "The magnetic order is undecided, since the lowest states are too close to rank with confidence.", "The gap depends on the order: in r²SCAN and on the same k-points, another state, with opposed spins and no net moment, has a gap that is 0.12 eV wider.", "A distortion to a lower symmetry strains the crystal by up to 2.5% and shifts atoms by up to 0.10 Å, which is averaged out in the structure that is given."]}, "run_times": {"this_property": ["HSE06 single point with band energies, 2 runs (18 atoms, 30 k-points, bands at 6 k-points, spin-polarised): 3.1 to 5.7 min each on 16 vCPUs.", "PBEsol+U single point, 2 runs (18 atoms, 12 k-points, spin-polarised): 24 to 33 s each on 4 vCPUs (Intel Xeon).", "PBEsol+U search for the lowest filling of the orbitals (18 atoms, 12 k-points, spin-polarised, light settings): 2.1 min on 4 vCPUs (Intel Xeon).", "Together these used 2.6 vCPU-hours."]}}